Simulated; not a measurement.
{"formula": "NbB2", "space_group": "P6/mmm", "property": "relaxed structure and ground state", "method": {"name": "rVV10", "program": "VASP 6.6.1", "in_general": "The crystal is relaxed with density functional theory in VASP, a plane-wave PAW code, using rVV10, a nonlocal van der Waals functional, with spin. DFT starts from a learned potential's guess (PET-MAD or PET-OMat) where that lies near the starting structure, and from the starting structure too where the guess goes far. A few collinear magnetic orders are tried wherever a moment survives, and the relaxation keeps the starting symmetry unless such an order lowers it. All this is at 0 K, for perfectly ordered crystals, without zero-point energy, spin–orbit coupling or a Hubbard U. VASP gives the energies, forces and stresses, and our own optimiser moves the atoms and the cell, with the stress corrected for the finite cutoff."}, "values": {"volume_Å3_per_atom": 9.38, "density_g_per_cm3": 6.76, "formation_energy_eV_per_atom": -0.651, "band_gap_eV": 0.0, "magnetic_order": "none"}, "structure": {"cell": {"a": 3.112, "c": 3.356}, "sites": [["Nb", "1a", 0, 0, 0], ["B", "2d", "1/3", "2/3", 0.5]], "relaxed_in": "rVV10", "starting_structure": "a calculated one from the Materials Project", "before_relaxation": {"space_group": "P6/mmm", "cell": {"a": 3.111, "c": 3.345}, "sites": [["Nb", "1a", 0, 0, 0], ["B", "2d", "1/3", "2/3", 0.5]]}}, "notes_on_the_results": {"notes": ["Relaxed NbB₂: space group P6/mmm, 3 atoms in the primitive cell, 9.38 Å³ per atom, 6.76 g/cm³", "Neighbours: Nb has 12 B at 2.46 Å and 8 Nb (6 at 3.11 and 2 at 3.36 Å). B has 3 B at 1.80 Å and 6 Nb at 2.46 Å.", "Formation energy: −0.651 eV per atom, from bcc Nb (space group Im-3m) and α-rhombohedral B (space group R-3m).", "Magnetism: no moments. No lower state came from starting with parallel spins.", "Band gap (rVV10): none, so it is a metal. The density of states at the Fermi level, averaged over about 0.1 eV, is 0.36 per eV per atom."]}, "run_times": {"this_calculation": ["VASP, rVV10 single point, 3 runs (3 atoms, light settings): from 16 s (10×10×10 k-mesh) to 19 s (10×10×10 k-mesh, spin-polarised) on 16 vCPUs, summing to 54 s.", "The learned potential PET-OMat, finite-difference Hessian to precondition DFT's relaxation, 2 runs (3 atoms): 9 to 10 s each on 4 vCPUs (Intel Xeon).", "VASP, rVV10 relaxation, 2 runs (3 atoms): 51 s (900 k-points, 4 steps) and 79 s (4,624 k-points, 3 steps) on 16 vCPUs.", "VASP, rVV10 single point with band energies (3 atoms, 2,028 k-points, bands at 317 k-points): 31 s on 16 vCPUs (Intel Xeon).", "Together these used 59 vCPU-minutes."]}}